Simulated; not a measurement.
{"formula": "Au5Al3", "space_group": "P4/mmm", "property": "relaxed structure and formation energy", "method": {"name": "r²SCAN", "program": "our DFT code", "known_error": "On alloys and other crystals with few anions or none in our tests, it missed measured formation enthalpies by 0.05 eV per atom and volumes by 1.5% on average. Its competing phases and elements may have used any of our builds. Put on one zero, their energies agreed within 0.13 meV per atom in nine of ten, but about one magnetic run in fifty ended in another state."}, "notes": ["A learned potential took the relaxation's first steps, and DFT finished it. No distortion of lower symmetry was looked for, except any that an order of spins or orbitals brings, so the crystal may be unstable against one.", "The values with spin–orbit coupling rest on a further run, with no atom moved. All the others leave it out. In our tests on six compounds, our DFT code and VASP differed by 0.01 eV per atom on average in the coupling's effect on the formation energy.", "The hull is built from a list of measured and predicted phases of these elements, in the same method. Most of those were relaxed by a learned potential and then loosely by DFT, which in a few left the potential's cell as it was.", "In our tests the cohesive energies of 22 transition metals missed by 0.4 eV per atom on average, and a compound carries its elements' errors in proportion.", "The states at the Fermi level are averaged over about 0.1 eV.", "A label such as Au1 counts that element's sites, in the structure's order.", "The formation energy is relative to fcc Au and fcc Al.", "Our list of phases has no other structure of this formula, so none was compared."], "structure": {"cell": {"a": 3.402, "c": 11.353}, "sites": [["Au", "1a", 0, 0, 0], ["Au", "2g", 0, 0, 0.2413], ["Au", "2h", 0.5, 0.5, 0.3804], ["Al", "1b", 0, 0, 0.5], ["Al", "2h", 0.5, 0.5, 0.1322]], "relaxed_in": "r²SCAN", "before_relaxation": {"source": "a calculated one from the Alexandria database", "space_group": "P4/mmm", "cell": {"a": 3.434, "c": 11.487}, "sites": [["Au", "1a", 0, 0, 0], ["Au", "2g", 0, 0, 0.2404], ["Au", "2h", 0.5, 0.5, 0.3806], ["Al", "1b", 0, 0, 0.5], ["Al", "2h", 0.5, 0.5, 0.131]]}}, "values": {"formation_energy_eV_per_atom": -0.307, "energy_above_hull_meV_per_atom": 47, "cohesive_energy_eV_per_atom": 3.79, "band_gap_eV": 0.0, "states_at_fermi_level_per_eV_per_atom": 0.23, "unenhanced_sommerfeld_coefficient_mJ_per_K2_per_mol_of_atoms": 0.53, "density_g_per_cm3": 13.47, "volume_Å3_per_atom": 16.43, "magnetic_order": "none", "formation_energy_with_spin_orbit_eV_per_atom": -0.329, "band_gap_with_spin_orbit_eV": 0.0, "states_at_fermi_level_with_spin_orbit_per_eV_per_atom": 0.23, "dimensions_of_bonding": 3, "is_polar": false, "nearest_neighbours_Å": {"Au–Al": 2.71, "Au–Au": 2.72}, "neighbours": {"Au1": "2 Au at 2.74 Å and 8 Al at 2.84 Å", "Au2": "5 Al (4 at 2.71 and 1 at 2.94 Å) and 5 Au (1 at 2.74 and 4 at 2.88 Å)", "Au3": "5 Au (1 at 2.72 and 4 at 2.88 Å) and 5 Al (4 at 2.76 and 1 at 2.82 Å)", "Al1": "10 Au (8 at 2.76 and 2 at 2.94 Å)", "Al2": "9 Au (4 at 2.71, 1 at 2.82 and 4 at 2.84 Å) and 1 Al at 3.00 Å"}, "lowest_mixture_of_other_formulas": [{"formula": "Au7Al4", "space_group": "P2_1/m", "share_of_atoms": 0.963, "formation_energy_eV_per_atom": -0.349, "structure_is_from": "our own calculations"}, {"formula": "AuAl2", "space_group": "Fm-3m", "share_of_atoms": 0.037, "formation_energy_eV_per_atom": -0.483, "structure_is_from": "the Materials Project"}], "energy_above_that_mixture_meV_per_atom": 47}, "notes_on_the_results": {"notes": ["The relaxed crystal is itself among the listed phases, one from Alexandria.", "No lower state came from starting with parallel spins."]}, "run_times": {"relaxation_and_ground_state": ["The learned potential PET-MAD, first guess at the structure, which DFT may not use (8 atoms): 9 s on 4 vCPUs (AMD EPYC).", "Our DFT code, r²SCAN single point, 5 runs (8 atoms): from 7 s (64 k-points, spin-polarised) to 11 s (256 k-points, spin-polarised, light settings) on 4 vCPUs (AMD EPYC), summing to 46 s.", "Our DFT code, r²SCAN relaxation (8 atoms, 288 k-points, 5 steps): 14 s on 4 vCPUs (AMD EPYC).", "Our DFT code, r²SCAN relaxation (8 atoms, 600 k-points, 5 steps): 8 s on 16 vCPUs (AMD EPYC).", "Our DFT code, r²SCAN single point with band energies (8 atoms, 324 k-points, bands at 175 k-points): 13 s on 4 vCPUs (AMD EPYC).", "Our DFT code, r²SCAN single point with density of states (8 atoms, 144 k-points, 1,152-point k-mesh for the density of states): 13 s on 4 vCPUs (AMD EPYC).", "Our DFT code, r²SCAN+SOC single point with density of states (8 atoms, 144 k-points, 1,152-point k-mesh for the density of states): 12 s on 16 vCPUs (AMD EPYC).", "Together these used 12 vCPU-minutes."]}}